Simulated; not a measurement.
{"formula": "Li4FeTaO6", "space_group": "C2", "property": "magnetic ground state among collinear orders", "method": {"name": "r²SCAN+U (U = 2.5 eV on Fe)", "program": "dft", "known_error": "On oxides and halides with a U in our tests, it told rightly whether a magnet has a net moment or is an antiferromagnet in 158 of 184, missed measured ordered moments by 0.3 μB on average, and gave an order to 10 of 11 that really have none. Its competing phases and elements may have used any of our builds. Put on one zero, their energies agreed within 0.13 meV per atom in nine of ten, but about one magnetic run in fifty ended in another state."}, "notes": ["The moments are spins alone, and a site's is that within a sphere whose radius is about 0.4 of its atom's shortest bond.", "A label such as O1 counts that element's sites, in the structure's order.", "The values with spin–orbit coupling rest on a further run, with no atom moved and the spins started along c. All the others leave it out.", "In our tests on oxides, the gap in r²SCAN with a U missed measured ones by 0.5 eV on average, and was about as often too wide as too narrow."], "caution": "Some of these results are doubtful; see the notes after them.", "values": {"magnetic_order": "antiferromagnetic", "kind_of_order_is_decided_in_this_method": true, "net_moment_μB_per_formula_unit": 0.0, "site_moments_μB": {"Fe": [3.98, -3.98], "O1": [0.1, -0.1], "O2": [0.11, -0.11], "O3": [0.11, -0.11]}, "with_spin_orbit": {"sizes_of_spin_moments_μB": {"Fe": 3.98}}, "without_it_on_the_same_k_points": {"sizes_of_spin_moments_μB": {"Fe": 3.98}}, "list_of_orders": [{"order": "the ground state's order (spins opposed in half of the Fe–Fe pairs at 5.14 Å and all at 5.92 Å)", "energy_meV_per_magnetic_atom": -1.6}, {"order": "spins opposed in 1/4 of the Fe–Fe pairs at 5.14 Å and all at 5.92 Å", "energy_meV_per_magnetic_atom": -1.2}, {"order": "spins opposed in 3/4 of the Fe–Fe pairs at 5.14 Å and all at 5.92 Å", "energy_meV_per_magnetic_atom": -1.2}, {"order": "spins opposed in half of the Fe–Fe pairs at 5.14 Å and none at 5.92 Å", "energy_meV_per_magnetic_atom": -0.9}, {"order": "parallel spins", "energy_meV_per_magnetic_atom": 0}]}, "structure": {"cell": {"a": 5.157, "b": 8.901, "c": 5.132, "beta": 109.81}, "sites": [["Li", "2a", 0, 0, 0], ["Li", "2a", 0, 0.317, 0], ["Li", "2a", 0, 0.6715, 0], ["Li", "2b", 0, 0.1607, 0.5], ["Fe", "2b", 0, 0.8293, 0.5], ["Ta", "2b", 0, 0.4944, 0.5], ["O", "4c", 0.2252, 0.6586, 0.7355], ["O", "4c", 0.2421, 0.4869, 0.2707], ["O", "4c", 0.2505, 0.839, 0.2675]], "relaxed_in": "r²SCAN+U (U = 2.5 eV on Fe)", "starting_structure": "a calculated one from the Open Quantum Materials Database"}, "ground_state": {"method": "r²SCAN+U", "program": "dft", "energy_above_hull_meV_per_atom": 18}, "notes_on_the_results": {"notes": ["By their coarse meshes of k-points, the list's energies can be several meV off.", "Spins are opposed in half of the Fe–Fe pairs at 5.14 Å and in all at 5.92 Å. The spins form alternating (110) layers, 4.3 Å apart.", "This is the lowest state found from seven collinear starts. The list's distances and energies, per Fe, are from rougher runs with fewer k-points, on the structure relaxed from parallel spins. With the full k-points, and relaxed only where that promised a gain, this state lies 1.5 meV per Fe below parallel spins. Relaxing this order promised next to no gain, so its structure is the one to which the parallel start relaxed. The list leaves out further states, from −0.6 up."]}}